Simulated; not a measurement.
{"formula": "Ca2Ni21B6", "space_group": "Fm-3m", "property": "dilute substitutional solute", "of": {"solute": "Ti"}, "method": {"name": "r²SCAN supercell, relaxed in a fixed cell and corrected for its strain", "program": "dft", "known_error": "In pure non-magnetic metals, plain r²SCAN missed 22 measured heats of solution by 0.13 eV on average and up to 0.5, 32 changes of volume by 0.6 Å³ and up to 3.8, with transition metals' the worst, and 18 bindings with a vacancy by 0.07 eV and up to 0.2, and all three heats at saturation were 0.3 to 0.7 eV too high; no compound was checked; no magnet was checked in this functional."}, "notes": ["An element's sites are numbered in the order in which the structure lists them."], "caution": "The crystal's structure or ground state is in some doubt; see the notes after the results.", "values": {"heat_of_solution_from_its_element_eV": null, "heat_of_solution_at_saturation_eV": null, "change_of_volume_Å3_per_solute_atom": null}, "structure": {"cell": {"a": 10.561}, "sites": [["Ca", "8c", 0.25, 0.25, 0.25], ["Ni", "4a", 0, 0, 0], ["Ni", "32f", 0.3877, 0.3877, 0.3877], ["Ni", "48h", 0, 0.1676, 0.1676], ["B", "24e", 0.2722, 0, 0]], "relaxed_in": "r²SCAN", "starting_structure": "a calculated one from the Materials Project"}, "ground_state": {"method": "r²SCAN", "program": "dft", "energy_above_hull_meV_per_atom": 40, "magnetic_order": "antiferromagnetic", "kind_of_order_is_decided_in_this_method": false}, "notes_on_the_results": {"notes": ["One atom of Ti took the place of one of Ca or Ni or B in an antiferromagnetic supercell of 232 atoms that repeats every 10.6 Å, and the atoms were relaxed in the fixed cell. Each of eight unlike sites was calculated.", "With the Ti on Ni3, which might be the cheapest site, the cell gave no energy. The calculation didn't finish. With the Ti on B, which might be the cheapest site, the cell gave no energy. The calculation didn't finish. So the numbers below are only as calculated, and none counts as a value.", "Its heat of solution on Ca is −2.72 eV, counted from ω-Ti (space group P6/mmm, lower in r²SCAN than its usual form), so dissolving it gives off heat. By these energies the host lies above a mixture of other phases, and so can't grow in equilibrium. The conditions that those would set stand in for its growth, with a chemical potential, counted from the element at 0 K, of −0.64 eV for Ca. The heat would be −2.72 eV on Ca, −2.24 eV on Ni1, −0.85 eV on Ni3, 0.02 eV on Ni2, 0.02 eV on Ni2, 1.04 eV on B and 1.07 eV on B. At saturation the heat on Ca is −0.66 eV, with chemical potentials, counted from the elements at 0 K, of −2.07 eV for Ti and −0.64 eV for Ca, in equilibrium with elemental Ni, solid CaNi₁₂B₆ from the Materials Project, solid CaNi₄B from the Materials Project and solid Ti₃Ni₂₀B₆ from the Materials Project. With little or no cost even then, it may dissolve far beyond the dilute limit, or form a compound that isn't listed. The host lies 40 meV per atom above its competing phases of other formulas, and is taken as level with them for the chemical potentials, which is a convention: setting them by the host and some of those phases could move a heat by many times that much.", "With the Ti on Ca, relaxing moves the nearest atoms: 16 Ni by 0.05 to 0.15 Å inwards. The Ti stays on the site, and as nearest neighbours has 16 Ni at 2.37 to 2.86 Å. By the cell's stress and the host's bulk modulus, each atom of Ti would shrink the crystal by 7.2 Å³, or 71% of a mean atom's volume. For a large misfit, larger cells changed the heats by up to 0.2 eV in our three tests, and may change them by more. The Ti has next to no moment.", "On Ca the Ti would change the volume by −7.6 Å³, and has 16 Ni at 2.37 to 2.86 Å. On Ni1 it would change the volume by +2.7 Å³, and has 12 Ni at 2.55 Å and 6 B at 2.84 Å. On Ni3 it would change the volume by +5.3 Å³, and has 2 B at 2.29 Å and 10 Ni at 2.44 to 2.69 Å. On Ni2 it would change the volume by +5.5 Å³, and has 3 B at 2.32 Å, 9 Ni at 2.39 to 2.62 Å and 1 Ca at 2.60 Å. On B it would change the volume by +14.9 Å³, and has 9 Ni at 2.23 to 2.63 Å.", "No site between the atoms was calculated. Each cell that gave an energy was relaxed again after the Ti had been pushed 0.3 Å off its place, so that no symmetry could hold it. That gained no more than 0.02 eV. A lower form may still have been missed. Zero-point motion and the entropy of vibrations are left out.", "The remaining notes are on the crystal's structure and ground state.", "The magnetic order is undecided, since the lowest states are too close to rank with confidence. DFT often gives a metal weak moments that the real one lacks, so this one's may not be real.", "In its magnetic order, a distortion shifts atoms by up to 0.02 Å, which is averaged out in the structure that is given."]}, "run_times": {"this_property": ["Choice of a supercell, 2 runs: 2 s each on 16 vCPUs (AMD EPYC).", "r²SCAN single point, 25 runs (spin-polarised): from 4.1 min (116 atoms, 128 k-points) to 21 min (232 atoms, 8 k-points) on 16 vCPUs, summing to 5.0 h.", "r²SCAN single point, 8 runs (232 atoms, 64 k-points, spin-polarised): 15 min to 1.7 h each on 32 vCPUs, summing to 5.3 h.", "r²SCAN relaxation in a fixed cell, 19 runs (232 atoms, 8 k-points, spin-polarised): from 8.8 min (4 steps) to 26 min (6 steps) on 16 vCPUs, summing to 5.3 h.", "r²SCAN relaxation in a fixed cell, 8 runs (232 atoms, 8 k-points, spin-polarised): from 14 min (5 steps) to 33 min (7 steps) on 32 vCPUs, summing to 2.4 h.", "r²SCAN single point, out of memory, 3 runs (232 atoms, 64 k-points, spin-polarised): 27 to 30 s each on 16 vCPUs (AMD EPYC), summing to 86 s.", "Together these used 412 vCPU-hours.", "Its runs, timed or not, include those on the perfect crystal, but not any shared ones behind its elements' energies and its competing phases."]}}